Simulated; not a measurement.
{"formula": "Ag2InGaSe4", "space_group": "I-4", "property": "lattice thermal conductivity", "of": {"temperature_K": 300}, "method": {"name": "the phonons' Boltzmann equation with three-phonon, four-phonon and isotope scattering, and wave-like tunnelling between branches, on forces from r²SCAN+rVV10", "program": "The DFT code, phono3py 4.13 and FourPhonon 1.3, with our own scripts for the force constants", "known_error": "In our test of r²SCAN near 300 K on 7 crystals with such strongly damped phonons, it was typically a factor of 1.4 from the measured value, and mostly too low."}, "notes": ["In and Ga are ordered here on sites with like surroundings, over which a real sample may mix them at random. The conductivity is the ordered model's. Scattering by disorder is left out, so the disordered alloy's may be several times lower, above all where it mixes unlike masses.", "The conductivity is a mean over directions, for the perfect lattice as it is at 0 K, whether or not that survives to this temperature.", "The force constants were fitted to the forces in 178 randomly displaced supercells, with Born charges found by perturbation theory with r²SCAN.", "The strongest bonds set the cubic forces' share, which says little of a loosely held atom.", "The carriers' medians are weighted by the heat that each mode carries, and that of the free path needn't be the product of the other two. These medians follow whichever modes still carry the heat, so more scattering can raise them.", "Branches are counted from the lowest at each wavevector.", "The phonons' mesh has 1,210 wavevectors, and a listed mode's share of the heat is that of all its equivalent wavevectors together. The modes nearest Γ also stand for the longer waves that the mesh misses, so their shares, and those of the lowest frequencies, depend on the mesh. The four-phonon rates are sampled at random, so the lifetime and share of a mode that is scattered mostly that way can be far off.", "Tunnelling between branches is in the conductivity, and is left out of the shares of the heat and of the medians.", "The grains' walls are taken to scatter every phonon. The values by axis within one grain have the bulk crystal's tunnelling.", "An element's sites are numbered in the order in which the structure lists them.", "Wavevectors q are in the reciprocal axes of the conventional cell.", "The remaining notes are on the crystal's structure and ground state.", "r²SCAN+rVV10 puts Cu's and Ag's filled d levels too high, so such a compound's gap is typically 0.6 to 1.1 eV too narrow, and can close."], "caution": "Some of these results are doubtful; see the notes after them.", "values": {"conductivity_W_per_m_K": 0.54, "conductivity_by_axis_W_per_m_K": {"a": 0.56, "b": 0.56, "c": 0.48}, "isotopically_pure_conductivity_W_per_m_K": 0.54, "conductivity_in_100_nm_grains_W_per_m_K": 0.48, "conductivity_by_axis_within_one_100_nm_grain_W_per_m_K": {"a": 0.5, "b": 0.5, "c": 0.44}, "frequency_below_which_heat_is_carried_in_100_nm_grains_cm-1": {"50%": 35, "90%": 90}, "percent_of_heat_by_the_lowest_three_branches_in_100_nm_grains": 38, "lattice_thermal_diffusivity_mm2_per_s": 0.35, "isochoric_heat_capacity_MJ_per_m3_K": 1.53, "heat_carriers": {"median_free_path_nm": 4.0, "median_speed_km_per_s": 1.3, "median_lifetime_ps": 3.3, "percent_of_heat_capacity_that_carries_half_the_heat": 1.8}, "frequency_below_which_heat_is_carried_cm-1": {"50%": 32, "90%": 88}, "percent_of_heat_by_frequency_cm-1": {"0 to 20": 26, "20 to 40": 37, "40 to 60": 12, "60 to 80": 9, "80 to 100": 9, "100 to 120": 2, "over 120": 4}, "percent_of_heat_by_branch": {"1": 15, "2": 16, "3": 9, "4": 7, "5": 20, "6": 4, "7 to 24": 28}, "modes_that_carry_the_most_heat": [{"branch": 5, "at": "q = (1/11, 1/11, 0)", "equivalent_wavevectors": 4, "frequency_cm-1": 26, "speed_km_per_s": 3.5, "lifetime_ps": 18, "percent_of_heat": 5.3}, {"branch": 5, "at": "q = (1/11, 0, 1/5)", "equivalent_wavevectors": 8, "frequency_cm-1": 29, "speed_km_per_s": 3.1, "lifetime_ps": 9.1, "percent_of_heat": 4.7}, {"branch": 2, "at": "q = (1/11, 0, 0)", "equivalent_wavevectors": 4, "frequency_cm-1": 8, "speed_km_per_s": 1.7, "lifetime_ps": 57, "percent_of_heat": 4.5}, {"branch": 1, "at": "q = (1/11, 0, 1/5)", "equivalent_wavevectors": 8, "frequency_cm-1": 9, "speed_km_per_s": 1.1, "lifetime_ps": 38, "percent_of_heat": 2.7}, {"branch": 5, "at": "q = (1/11, 1/11, 1/5)", "equivalent_wavevectors": 8, "frequency_cm-1": 35, "speed_km_per_s": 3.0, "lifetime_ps": 4.5, "percent_of_heat": 1.9}, {"branch": 1, "at": "q = (1/11, 1/11, 0)", "equivalent_wavevectors": 4, "frequency_cm-1": 9, "speed_km_per_s": 1.2, "lifetime_ps": 45, "percent_of_heat": 1.7}, {"branch": 3, "at": "q = (1/11, 0, 0)", "equivalent_wavevectors": 4, "frequency_cm-1": 18, "speed_km_per_s": 3.5, "lifetime_ps": 4.9, "percent_of_heat": 1.6}, {"branch": 1, "at": "q = (1/11, 0, 0)", "equivalent_wavevectors": 4, "frequency_cm-1": 7, "speed_km_per_s": 1.5, "lifetime_ps": 26, "percent_of_heat": 1.6}], "heat_capacity_weighted_anharmonic_linewidth_percent_of_frequency": 6.7, "cubic_forces_at_classical_thermal_displacements_percent_of_harmonic": 23, "four_phonon_percent_of_heat_carrying_phonons_scattering": 35, "tunnelling_percent_of_conductivity": 24}, "structure": {"cell": {"a": 6.048, "c": 11.377}, "sites": [["Ag", "2a", 0, 0, 0], ["Ag", "2c", 0, 0.5, 0.25], ["In", "2b", 0, 0, 0.5], ["Ga", "2d", 0, 0.5, 0.75], ["Se", "8g", 0.2316, 0.2643, 0.6312]], "relaxed_in": "r²SCAN+rVV10", "starting_structure": "a calculated one from the Materials Project"}, "ground_state": {"method": "r²SCAN+rVV10", "program": "dft", "energy_above_hull_meV_per_atom": 1, "magnetic_order": "none"}, "notes_on_the_results": {"notes": ["The conductivity would be 64% higher without four-phonon scattering, and 2% lower in the relaxation-time approximation.", "Our own correction for the longest sound waves, which phono3py's mesh samples poorly, gives 8% of the conductivity.", "Tunnelling isn't calculated again for the mean values without four-phonon scattering, with one isotope of each element and in grains, but is held at 0.13 W/(m K).", "By the fitted force constants, the lowest optical mode at Γ is 18 cm⁻¹, moving the atoms mostly perpendicular to c, with 64% of its kinetic energy on Ag (34% on Ag2 and 30% on Ag1) and 30% on Se; and the lowest mode of the waves that double the cell, at the zone-boundary point q = (0, 0, 1), is 20 cm⁻¹, moving the atoms mostly perpendicular to c, with 68% of its kinetic energy on Ag (36% on Ag2 and 32% on Ag1) and 31% on Se. Under 40 cm⁻¹ the fit can be off by tens of cm⁻¹, and can hide a weak instability.", "At 300 K its phonons are strongly damped. Heat then also shifts their frequencies, which is left out, and can change the value by a third or more.", "A separate calculation of its harmonic spectrum, by frozen waves, found no imaginary mode at its own wavevectors."]}, "run_times": {"this_property": ["Drawing of randomly displaced supercells: 2 s on 4 vCPUs (AMD EPYC).", "r²SCAN+rVV10 single point, 144 runs: from 9 s (32 atoms, 2×2×2 k-mesh) to 39 s (40 atoms, 9 k-points) on 16 vCPUs (AMD EPYC), summing to 38 min.", "r²SCAN+rVV10 single point, 38 runs (24 atoms): from 24 s (9 k-points) to 37 s (12 k-points) on 4 vCPUs (AMD EPYC), summing to 18 min.", "r²SCAN DFPT permittivity and Born charges with their ground state (8 atoms, 200 k-points, further k-points of its own for the field's response): 78 s on 16 vCPUs (AMD EPYC).", "phono3py and FourPhonon, phonon Boltzmann transport with three-phonon scattering and randomly sampled four-phonon processes, after a fit of force constants to given forces (8 atoms, 1,210 three-phonon q-points): 2.3 min on 16 vCPUs (Intel Xeon).", "Together these used 12 vCPU-hours."]}}